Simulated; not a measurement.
{"formula": "Sr2PdAgIn4", "space_group": "Amm2", "property": "electric field gradients and quadrupole couplings", "method": {"name": "r²SCAN", "program": "our DFT code", "known_error": "In our tests on 74 crystals, 83 quadrupole couplings of various elements lay typically 10% from the measured ones, and within 25% four times in five, though small ones can be far off."}, "notes": ["The gradients are for atoms at rest. Vzz is the tensor's principal value of largest size. A coupling is the size of eQVzz/h, for the isotope's tabulated quadrupole moment Q (Stone, IAEA, INDC(NDS)-0833, 2021). A site's number counts its element's sites in the structure's order.", "Spin–orbit coupling is left out, which can move the gradients at and beside In. In our tests it moved some heavy elements' by next to nothing, and Bi's in Bi₂Se₃ by over half.", "The gradient at Pd is what is left of large parts that cancel. In our repeats of gradients over 0.3 × 10²¹ V/m² that passed our other checks, our DFT code's and VASP's sizes differed by over a quarter at 3 of 36 sites of Pd and 12 of 55 of Pt."], "caution": "Some of these results are doubtful; see the notes after them.", "structure": {"cell": {"a": 7.871, "b": 4.626, "c": 11.184}, "sites": [["Sr", "2a", 0, 0, 0], ["Sr", "2b", 0.5, 0, 0.1272], ["Pd", "2a", 0, 0, 0.2792], ["Ag", "2b", 0.5, 0, 0.8433], ["In", "4c", 0.1904, 0, 0.7115], ["In", "4c", 0.2997, 0, 0.4135]], "relaxed_in": "r²SCAN", "starting_structure": "a calculated one from the Open Quantum Materials Database"}, "values": {"sites": {"Sr1": {"Vzz_1e21_V_per_m2": 4.86, "asymmetry": 0.68, "isotope": "87Sr", "quadrupole_coupling_size_MHz": 35.8, "highest_NQR_line_MHz": 5.74}, "Sr2": {"Vzz_1e21_V_per_m2": 3.97, "asymmetry": 0.4, "isotope": "87Sr", "quadrupole_coupling_size_MHz": 29.3, "highest_NQR_line_MHz": 4.81}, "Pd": {"Vzz_1e21_V_per_m2": 5.4, "asymmetry": 0.61, "isotope": "105Pd", "quadrupole_coupling_size_MHz": 86.2, "highest_NQR_line_MHz": 24.3}, "Ag": {"Vzz_1e21_V_per_m2": 4.77, "asymmetry": 0.46}, "In1": {"Vzz_1e21_V_per_m2": 10.2, "asymmetry": 0.32, "Vzz_axis": "at 53° to its shortest bond (to Ag)", "isotope": "115In", "quadrupole_coupling_size_MHz": 191, "highest_NQR_line_MHz": 31.5}, "In2": {"Vzz_1e21_V_per_m2": 6.71, "asymmetry": 0.74, "Vzz_axis": "along c", "isotope": "115In", "quadrupole_coupling_size_MHz": 125, "highest_NQR_line_MHz": 19.9}}}, "ground_state": {"method": "r²SCAN", "program": "our DFT code", "energy_above_hull_meV_per_atom": 18, "magnetic_order": "none"}, "notes_on_the_results": {"notes": ["By Löwdin's projections, In1's p orbital along the axis of Vzz holds 0.65 electrons, and the two across it 0.77 each on average; In2's p orbital along the axis of Vzz holds 0.68 electrons, and the two across it 0.77 each on average. These counts move charge from anions to cations, so they compare only between sites with like neighbours, and to about 0.03 electron. In our tests an imbalance of under 0.2 electron followed the gradient poorly.", "At Sr1, Sr2, Pd and Ag, a coarser mesh of k-points may change the gradient by up to a quarter, or by 0.04 × 10²¹ V/m² where it is small."]}, "run_times": {"this_property": ["Our DFT code, r²SCAN single point with electric field gradients, 2 runs (8 atoms): 15 s (864 k-points) and 33 s (2,160 k-points) on 16 vCPUs (AMD EPYC).", "Our DFT code, r²SCAN single point (8 atoms, 480 k-points): 53 s on 4 vCPUs (AMD EPYC).", "Together these used 16 vCPU-minutes."]}}